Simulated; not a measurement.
{"formula": "LaY2C6", "space_group": "C2/m", "property": "optical response and colour of a metal", "method": {"name": "r²SCAN", "program": "dft", "known_error": "In our tests on 21 metals, its reflectance near 633 nm missed the measured one by 4 percentage points in the median, but by 19 to 28 in copper, TiN and AuAl₂, and in an earlier test by 38 in VN."}, "notes": ["The spectrum is that of independent particles, without local fields or spin–orbit coupling. The free electrons' damping isn't calculated, but taken as 0.1 eV. The transitions between bands are smeared by 0.1 eV, and their lifetimes, which would smooth peaks and dips, are left out.", "A reflectance is a flat surface's at normal incidence, and the colour is that of its mirror reflection in daylight. They and ε are means over polarisations. The film is free-standing and has that mean ε, and the sunlight is AM1.5G. The sphere is far smaller than the wavelength, and a value for a range is a mean over photon energy.", "r²SCAN misplaces the f levels of La, so the transitions from or to them are unreliable.", "The lowest plasmon is taken as the first energy at which ε₁ rises through zero with an ε₂ under 2, or under 5 if that zero is sharp. The strongest peak of energy loss can lie far higher."], "structure": {"cell": {"a": 7.408, "b": 3.746, "c": 9.799, "beta": 98.54}, "sites": [["La", "2a", 0, 0, 0], ["Y", "4i", 0.3326, 0, 0.3391], ["C", "4i", 0.0704, 0, 0.4685], ["C", "4i", 0.2649, 0, 0.8497], ["C", "4i", 0.4012, 0, 0.7814]], "relaxed_in": "r²SCAN", "starting_structure": "a calculated one from the Materials Project"}, "values": {"unscreened_plasma_energy_of_free_electrons_eV": 6.1, "least_unscreened_plasma_energy_over_polarisations_eV": 5.52, "polarisation_of_plasmon_and_onset": "in the direction in which the crystal conducts best", "lowest_plasmon_eV": 3.22, "interband_onset_eV": null, "width_of_clear_window_above_plasmon_eV": 0.55, "reflectance_percent": {"450 nm": 39, "550 nm": 81, "633 nm": 89, "650 nm": 90}, "permittivity_at_633_nm": {"ε1": -6.9, "ε2": 1.1}, "interband_ε2": {"0.5 eV": 18, "0.75 eV": 6.2, "1 eV": 2.9, "1.25 eV": 1.6, "1.5 eV": 1.0, "2 eV": 0.63, "3 eV": 0.9, "5 eV": 2.4}, "plasmonic_quality_−ε1/ε2_at_633_nm": 6.1, "colour_CIELAB": {"L*": 91, "a*": -5, "b*": 36, "C*": 36}, "sunlight_absorbed_by_an_opaque_piece_percent": 20, "daylight_through_a_10_nm_film_percent": 83, "width_of_hyperbolic_range_eV": 0.0, "absorption_of_a_small_sphere_in_water_um2_per_um3": {"400 to 700 nm": 70, "700 to 1350 nm": 2.7}, "mean_interband_ε2_from_800_to_2500_nm": 4.5}, "ground_state": {"method": "r²SCAN", "program": "dft", "energy_above_hull_meV_per_atom": 46, "magnetic_order": "none"}, "notes_on_the_results": {"notes": ["The free electrons' plasma energy is 6.10 eV (7.1 at 30° from a, 5.6 along b and 5.5 at 39° from c). The plasmon is given for light polarised in the direction in which the crystal conducts best. With the transitions between bands, the lowest plasmon lies at 3.22 eV, where that polarisation's ε₁ rises through zero and ε₂, with the free electrons' part, is 1.0.", "For light polarised in the direction in which the crystal conducts best, the ε₂ of the transitions between bands is already over 1 at 0.3 eV, the lowest energy that is looked at, so no onset is given. But it falls under 1 higher up. Counting only energies below 5 eV, it stays there longest from 1.41 eV, and that stretch ends at 3.77 eV. It stays under 1 from the plasmon up to 3.77 eV, which is a clear window of 0.55 eV.", "At 633 nm, depending on the polarisation, the reflectance runs from 86 to 93%, a contrast of 7 points.", "Between 0.5 and 5 eV, a small sphere of it in water absorbs with its most prominent peak at 2.17 eV, where its cross-section for each volume is 169 μm² per μm³ and ε is −3.5 + 0.90i for the polarisation that absorbs most. The sphere's plasmon needs ε₁ near −3.5 and a small ε₂.", "From 2.77 eV to 3.21 eV, ε₁ is negative for one polarisation and positive for another. But to count as hyperbolic it has to be larger in size than ε₂ in both, and no such range is 0.05 eV wide. Within that stretch it comes nearest at 3.02 eV, where ε is −0.66 + 0.90i at 38° from a and 0.73 + 1.1i at 46° from c."]}, "run_times": {"this_property": ["r²SCAN single point with independent-particle optics (9 atoms, 480 k-points, 240-point k-mesh for the optics, 95 bands, k·p interpolation between the k-points): 85 s on 4 vCPUs (AMD EPYC)."]}}